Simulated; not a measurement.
{"formula": "In2S3", "space_group": "P2_1/m", "property": "electric field gradients and quadrupole couplings", "method": {"name": "r²SCAN", "program": "dft", "known_error": "In our tests on 74 crystals, 83 quadrupole couplings of various elements lay typically 10% from the measured ones, and within 25% four times in five, though small ones can be far off."}, "notes": ["The gradients are for atoms at rest. Vzz is the tensor's principal value of largest size. A coupling is the size of eQVzz/h, for the isotope's tabulated quadrupole moment Q (Stone, IAEA, INDC(NDS)-0833, 2021). A site's number counts its element's sites in the structure's order.", "Spin–orbit coupling is left out, which can move the gradients at and beside In. In our tests it moved some heavy elements' by next to nothing, and Bi's in Bi₂Se₃ by over half.", "The remaining notes are on the crystal's structure and ground state.", "The gap in r²SCAN is typically 20 to 30% too narrow, by our tests."], "caution": "Some of these results are doubtful; see the notes after them.", "values": {"sites": {"In1": {"Vzz_1e21_V_per_m2": 10.4, "asymmetry": 0.94, "Vzz_axis": "along a", "isotope": "115In", "quadrupole_coupling_size_MHz": 195, "highest_NQR_line_MHz": 30.0}, "In2": {"Vzz_1e21_V_per_m2": 5.56, "asymmetry": 0.12, "Vzz_axis": "at 51° to its shortest bond (to S)", "isotope": "115In", "quadrupole_coupling_size_MHz": 104, "highest_NQR_line_MHz": 17.3}, "S1": {"Vzz_1e21_V_per_m2": 9.28, "asymmetry": 0.34, "isotope": "33S", "quadrupole_coupling_size_MHz": 15.6, "highest_NQR_line_MHz": 7.94}, "S2": {"Vzz_1e21_V_per_m2": -4.55, "asymmetry": 0.49, "isotope": "33S", "quadrupole_coupling_size_MHz": 7.64, "highest_NQR_line_MHz": 3.97}, "S3": {"Vzz_1e21_V_per_m2": -3.86, "asymmetry": 0.42, "isotope": "33S", "quadrupole_coupling_size_MHz": 6.48, "highest_NQR_line_MHz": 3.33}}}, "structure": {"cell": {"a": 6.588, "b": 3.945, "c": 11.343, "beta": 120.45}, "sites": [["In", "2e", 0.2231, 0.25, 0.121], ["In", "2e", 0.2068, 0.25, 0.4838], ["S", "2e", 0.4656, 0.25, 0.3665], ["S", "2e", 0.7715, 0.25, 0.013], ["S", "2e", 1.0566, 0.25, 0.6538]], "relaxed_in": "r²SCAN", "starting_structure": "a calculated one from the Open Quantum Materials Database"}, "ground_state": {"method": "r²SCAN", "program": "dft", "energy_above_hull_meV_per_atom": 35, "magnetic_order": "none"}, "notes_on_the_results": {"notes": ["By Löwdin's projections, In1's p orbital along the axis of Vzz holds 0.44 electrons, and the two across it 0.51 each on average; In2's p orbital along the axis of Vzz holds 0.49 electrons, and the two across it 0.52 each on average. These counts move charge from anions to cations, so they compare only between sites with like neighbours, and to about 0.03 electron. In our tests an imbalance of under 0.2 electron followed the gradient poorly.", "Where the asymmetry is near 1, Vzz's sign and axis say little.", "The remaining notes are on the crystal's structure and ground state.", "The crystal's relaxation moved far from the starting structure.", "The crystal lies 35 meV per atom above another structure of this formula, a measured one (COD 4000813) in space group I4_1/amd."]}, "run_times": {"this_property": ["r²SCAN single point with electric field gradients (10 atoms, 150 k-points): 13 s on 4 vCPUs (AMD EPYC).", "r²SCAN single point (10 atoms, 150 k-points): 14 s on 4 vCPUs (AMD EPYC).", "Together these used 1.8 vCPU-minutes."]}}